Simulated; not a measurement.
{"material": "TiGa₃ on GaN(000-1)", "family": "contacts to nitride semiconductors", "design": {"semiconductor": "GaN", "face": "(000-1)", "contact": "TiGa3"}, "name": "TiGa₃ on GaN(000-1)", "semiconductor": "GaN", "semiconductor_face": "(000-1)", "contact": "TiGa3", "contact_structure": "relaxed from COD 1533859", "contact_space_group": "I4/mmm", "spin": "none, so any magnetic order is left out", "terminating_element": null, "segregated_element": null, "method": "Periodic cells of alternating semiconductor and contact, each with two interfaces and its own orientation of the contact, which takes the strain. The learned potential PET-MAD chose each cell's endings and arrangement. Our DFT code then relaxed all but the semiconductor's middle in r²SCAN (PAW, 480 eV). A barrier joins r²SCAN's Fermi level to the bulk's HSE06 band edges through the electrostatic potential in that middle, with spin–orbit coupling in the valence edge. It is the named face's, and the interface energy is the mean of that face's and the opposite one's. The interface energy is against the bulk semiconductor and the strained contact, whose strain energy is the learned potential's, at the chemical potentials given, which are in the middle of any range that is left free, and against the pure element for any added atoms. That with no reservoir has each cell at the potentials that favour it least, of those that the two crystals allow. A relaxation has settled once its forces are under 0.12 eV/Å and the next step promises under 0.03 eV, or once they are under 0.35 eV/Å and two steps have gained under 0.03 eV.", "check_against_measurements": {"summary": "This method failed its comparison with measurements on such contacts. Against published electron barriers of 13 contacts on GaN and AlN, it was 1.16 eV off (root mean square), though studies of n-type and p-type layers differ by more than that among themselves. Within one study, the difference between two contacts was 1.00 eV off, which is worse than the 0.42 eV of predicting none. AlGaN₂, BN, most compounds and interface energies are unchecked. That comparison came before the search was made to favour stoichiometric faces, and a rerun of most of its cases was still worse than predicting none. The calculated gaps of GaN and AlN are 3.15 and 5.61 eV, against a measured 3.43 (Liu et al., MRS Proceedings) and 6.02 (Physical Review B 82, 075208, 2010). So these values are this method's, and aren't known to be a real contact's.", "properties": {}}, "notes": ["with one cell, the barrier is that of the arrangement found, and another search could give a different one", "on this polar face the barrier is rough, as the potential's slope in the semiconductor's middle is followed in a straight line to the face", "every interface is clean and at 0 K; the search lets the outer 3 to 4 Å of each crystal mix, which for a reactive metal can take up most or all of the contact, as that may be only 11 Å thick", "the search is short and can miss the lowest arrangement, and the barriers have no image lowering or band bending", "the k-mesh is shifted to leave out the zone's centre, so states at a band's very edge aren't sampled; a negative barrier means that the Fermi level lies in the band, and its size is rough", "VASP supplied the band edges' small steps from the k-mesh to the true extrema, and the spin–orbit shift", "in choosing the cells, any more or less N than a stoichiometric face has was priced at whichever end of the semiconductor's range of chemical potentials favours it least", "the search could add or remove outer atoms, so the element that meets the contact needn't be the one that usually ends this face"], "electron_barrier_eV": 0.57, "hole_barrier_eV": 2.58, "hse06_band_gap_eV": 3.15, "interface_energy_J_per_m2": 0.59, "interface_energy_with_no_reservoir_J_per_m2": 0.93, "values_are": "means over the cells", "cells_without_a_result": 0, "barrier_standard_error_eV": 0.27, "barrier_standard_error_is": "from the 0.27 eV by which such a contact's cells usually scatter", "chemical_potentials_against_the_elements_eV": {"Ga": -0.27, "N": -1.04, "Ti": -0.8}, "cells": [{"contact_face": "(001)", "contact_strains_percent": [3.8, -0.1], "area_angstrom2": 44.0, "formula": "Ga74N45Ti12", "electron_barrier_eV": 0.57, "hole_barrier_eV": 2.58, "interface_energy_J_per_m2": 0.59, "rough_electron_barrier_at_the_opposite_face_eV": 0.56, "k_mesh": [6, 4, 1], "largest_force_eV_per_angstrom": 0.1, "relaxation_settled": true, "thickest_mixed_layer_angstrom": 0.0, "contact_atoms": 46, "contact_atoms_over_3.6_angstrom_from_the_semiconductors": 30, "structure_from_the_learned_potential": {"lattice_angstrom": [[4.783, 2.761, 0.0], [-6.377, 5.523, 0.0], [1.747, -0.381, 38.583]], "species": ["Ga", "Ga", "Ga", "Ga", "Ga", "Ga", "Ga", "Ga", "Ti", "Ti", "Ti", "N", "N", "N", "N", "N", "Ga", "Ga", "Ga", "Ga", "Ga", "N", "N", "N", "N", "N", "Ga", "Ga", "Ga", "Ga", "Ga", "N", "N", "N", "N", "N", "Ga", "Ga", "Ga", "Ga", "Ga", "N", "N", "N", "N", "N", "Ga", "Ga", "Ga", "Ga", "Ga", "N", "N", "N", "N", "N", "Ga", "Ga", "Ga", "Ga", "Ga", "N", "N", "N", "N", "N", "Ga", "Ga", "Ga", "Ga", "Ga", "N", "N", "N", "N", "N", "Ga", "Ga", "Ga", "Ga", "Ga", "N", "N", "N", "N", "N", "Ga", "Ga", "Ga", "Ga", "Ga", "N", "N", "N", "N", "N", "Ga", "Ga", "Ga", "Ga", "Ga", "Ti", "Ti", "Ti", "Ga", "Ga", "Ga", "Ga", "Ga", "Ga", "Ga", "Ga", "Ga", "Ti", "Ti", "Ti", "Ga", "Ga", "Ga", "Ga", "Ga", "Ga", "Ga", "Ga", "Ga", "Ti", "Ti", "Ti", "Ga", "Ga", "Ga"], "cartesian_positions_angstrom": [[0.697, 5.775, -13.268], [-3.157, 6.589, -13.291], [-0.452, 2.04, -13.209], [-5.509, 5.232, -13.22], [1.902, 3.404, -13.228], [-1.69, 4.462, -13.076], [0.025, 0.035, -10.838], [1.641, 2.78, -10.814], [-1.575, 2.74, -10.805], [-3.208, 5.506, -10.793], [-0.044, 5.483, -10.746], [-1.626, 6.429, -10.075], [1.618, 0.954, -10.074], [-3.215, 3.647, -10.055], [3.235, 3.687, -10.047], [-0.022, 3.657, -10.04], [1.597, 0.927, -8.1], [3.201, 3.675, -8.089], [-1.6, 6.445, -8.076], [0.002, 3.669, -8.055], [-3.189, 3.674, -8.057], [-0.006, 5.518, -7.478], [-3.19, 5.518, -7.479], [-1.597, 2.756, -7.468], [0.011, -0.004, -7.478], [1.601, 2.761, -7.473], [-3.189, 5.523, -5.499], [-1.594, 2.757, -5.492], [-0.002, 5.521, -5.494], [0.005, 0.001, -5.5], [1.599, 2.759, -5.497], [-4.781, 6.442, -4.885], [-3.19, 3.681, -4.887], [-1.595, 6.442, -4.887], [3.192, 3.678, -4.884], [0.001, 3.68, -4.887], [-4.783, 6.443, -2.917], [-3.188, 3.682, -2.917], [-1.594, 6.443, -2.917], [3.188, 3.682, -2.917], [0.0, 3.682, -2.917], [-3.188, 5.522, -2.277], [-1.594, 2.761, -2.277], [0.0, 5.522, -2.277], [0.0, 0.0, -2.277], [1.594, 2.761, -2.277], [-3.188, 5.522, -0.32], [-1.594, 2.761, -0.32], [0.0, 5.522, -0.32], [0.0, 0.0, -0.32], [1.594, 2.761, -0.32], [-4.783, 6.443, 0.32], [-3.188, 3.682, 0.32], [-1.594, 6.443, 0.32], [3.188, 3.682, 0.32], [0.0, 3.682, 0.32], [-4.783, 6.443, 2.277], [-3.188, 3.682, 2.277], [-1.594, 6.443, 2.277], [3.188, 3.682, 2.277], [0.0, 3.682, 2.277], [-3.188, 5.522, 2.917], [-1.594, 2.761, 2.917], [0.0, 5.522, 2.917], [0.0, 0.0, 2.917], [1.594, 2.761, 2.917], [-3.189, 5.525, 4.861], [-1.594, 2.764, 4.861], [0.002, 5.526, 4.864], [0.001, 0.004, 4.861], [1.596, 2.763, 4.861], [-4.783, 6.445, 5.516], [-3.186, 3.685, 5.517], [-1.597, 6.446, 5.51], [3.189, 3.684, 5.516], [0.0, 3.681, 5.51], [-0.001, 3.679, 7.445], [3.19, 3.684, 7.454], [-1.6, 6.449, 7.445], [-4.782, 6.448, 7.455], [-3.183, 3.689, 7.457], [1.593, 2.768, 8.112], [-0.003, 5.524, 8.084], [-1.592, 8.285, 8.113], [-1.592, 2.76, 8.121], [-3.191, 5.531, 8.122], [-0.017, 5.518, 10.002], [1.595, 2.784, 10.049], [-1.578, 8.281, 10.05], [-1.576, 2.747, 10.061], [-3.196, 5.553, 10.063], [-0.005, 3.706, 10.708], [3.199, 3.664, 10.726], [-3.192, 3.684, 10.655], [1.581, 0.947, 10.726], [-1.58, 6.435, 10.71], [-3.406, 3.561, 12.53], [1.562, 1.252, 12.666], [-0.064, 3.751, 12.666], [3.444, 3.5, 12.665], [-1.568, 6.358, 12.667], [-0.484, 2.124, 14.692], [-3.187, 6.803, 14.695], [0.321, 5.707, 14.67], [-2.05, 4.34, 14.624], [-5.554, 5.338, 14.811], [1.846, 3.566, 14.816], [-0.096, 3.943, 16.845], [-3.773, 4.869, 16.829], [3.703, 3.064, 16.853], [-1.422, 6.236, 16.844], [1.308, 1.679, 16.854], [-2.457, 2.588, 16.831], [-1.935, 4.412, 18.977], [-5.638, 5.345, 18.995], [1.799, 3.5, 18.995], [0.462, 5.796, 18.984], [-3.245, 6.725, 19.022], [-0.591, 2.12, 19.025], [-2.457, 2.572, 21.134], [-1.37, 6.282, 21.126], [1.261, 1.666, 21.149], [-3.772, 4.889, 21.13], [3.647, 3.038, 21.153], [-0.06, 3.971, 21.137], [0.483, 5.817, 23.26], [-3.281, 6.714, 23.291], [-0.606, 2.116, 23.289], [-1.899, 4.429, 23.244], [-5.648, 5.336, 23.314], [1.778, 3.508, 23.338]]}, "structure_relaxed_in_r2scan": {"lattice_angstrom": [[4.783, 2.761, 0.0], [-6.377, 5.523, 0.0], [1.65, -0.583, 38.562]], "species": ["Ga", "Ga", "Ga", "Ga", "Ga", "Ga", "Ga", "Ga", "Ti", "Ti", "Ti", "N", "N", "N", "N", "N", "Ga", "Ga", "Ga", "Ga", "Ga", "N", "N", "N", "N", "N", "Ga", "Ga", "Ga", "Ga", "Ga", "N", "N", "N", "N", "N", "Ga", "Ga", "Ga", "Ga", "Ga", "N", "N", "N", "N", "N", "Ga", "Ga", "Ga", "Ga", "Ga", "N", "N", "N", "N", "N", "Ga", "Ga", "Ga", "Ga", "Ga", "N", "N", "N", "N", "N", "Ga", "Ga", "Ga", "Ga", "Ga", "N", "N", "N", "N", "N", "Ga", "Ga", "Ga", "Ga", "Ga", "N", "N", "N", "N", "N", "Ga", "Ga", "Ga", "Ga", "Ga", "N", "N", "N", "N", "N", "Ga", "Ga", "Ga", "Ga", "Ga", "Ti", "Ti", "Ti", "Ga", "Ga", "Ga", "Ga", "Ga", "Ga", "Ga", "Ga", "Ga", "Ti", "Ti", "Ti", "Ga", "Ga", "Ga", "Ga", "Ga", "Ga", "Ga", "Ga", "Ga", "Ti", "Ti", "Ti", "Ga", "Ga", "Ga"], "cartesian_positions_angstrom": [[0.787, 5.992, -13.177], [-3.077, 6.764, -13.216], [-0.364, 2.204, -13.187], [-5.453, 5.402, -13.218], [1.985, 3.623, -13.155], [-1.593, 4.632, -13.039], [0.014, 0.002, -10.864], [1.634, 2.774, -10.821], [-1.62, 2.712, -10.872], [-3.239, 5.47, -10.848], [-0.08, 5.439, -10.75], [-1.645, 6.396, -10.058], [1.616, 0.935, -10.057], [-3.239, 3.616, -10.052], [3.239, 3.677, -10.029], [-0.055, 3.616, -10.033], [1.594, 0.915, -8.12], [3.202, 3.665, -8.106], [-1.611, 6.43, -8.102], [-0.011, 3.65, -8.084], [-3.194, 3.658, -8.091], [-0.012, 5.503, -7.464], [-3.196, 5.502, -7.46], [-1.604, 2.742, -7.444], [0.009, -0.018, -7.461], [1.597, 2.751, -7.462], [-3.193, 5.512, -5.51], [-1.599, 2.75, -5.5], [-0.006, 5.512, -5.509], [0.002, -0.01, -5.511], [1.595, 2.752, -5.51], [-4.784, 6.436, -4.867], [-3.195, 3.672, -4.867], [-1.598, 6.434, -4.868], [3.189, 3.67, -4.867], [-0.002, 3.672, -4.868], [-4.783, 6.443, -2.917], [-3.188, 3.682, -2.917], [-1.594, 6.443, -2.917], [3.188, 3.682, -2.917], [0.0, 3.682, -2.917], [-3.188, 5.522, -2.277], [-1.594, 2.761, -2.277], [0.0, 5.522, -2.277], [0.0, 0.0, -2.277], [1.594, 2.761, -2.277], [-3.188, 5.522, -0.32], [-1.594, 2.761, -0.32], [0.0, 5.522, -0.32], [0.0, 0.0, -0.32], [1.594, 2.761, -0.32], [-4.783, 6.443, 0.32], [-3.188, 3.682, 0.32], [-1.594, 6.443, 0.32], [3.188, 3.682, 0.32], [0.0, 3.682, 0.32], [-4.783, 6.443, 2.277], [-3.188, 3.682, 2.277], [-1.594, 6.443, 2.277], [3.188, 3.682, 2.277], [0.0, 3.682, 2.277], [-3.188, 5.522, 2.917], [-1.594, 2.761, 2.917], [0.0, 5.522, 2.917], [0.0, 0.0, 2.917], [1.594, 2.761, 2.917], [-3.186, 5.525, 4.871], [-1.592, 2.764, 4.871], [0.004, 5.526, 4.875], [0.003, 0.004, 4.872], [1.598, 2.764, 4.872], [-4.779, 6.446, 5.508], [-3.183, 3.687, 5.51], [-1.594, 6.447, 5.504], [3.192, 3.686, 5.509], [0.002, 3.683, 5.503], [0.003, 3.682, 7.457], [3.197, 3.689, 7.466], [-1.595, 6.451, 7.458], [-4.775, 6.451, 7.466], [-3.177, 3.692, 7.47], [1.6, 2.773, 8.094], [0.004, 5.528, 8.068], [-1.584, 8.288, 8.097], [-1.586, 2.764, 8.111], [-3.185, 5.533, 8.113], [-0.007, 5.524, 10.009], [1.602, 2.789, 10.052], [-1.57, 8.285, 10.056], [-1.569, 2.754, 10.08], [-3.188, 5.556, 10.082], [0.008, 3.713, 10.683], [3.212, 3.666, 10.7], [-3.186, 3.688, 10.65], [1.588, 0.958, 10.704], [-1.569, 6.441, 10.686], [-3.426, 3.544, 12.545], [1.577, 1.327, 12.659], [-0.068, 3.762, 12.669], [3.492, 3.478, 12.659], [-1.576, 6.33, 12.669], [-0.509, 2.125, 14.666], [-3.199, 6.797, 14.669], [0.3, 5.705, 14.678], [-2.053, 4.341, 14.565], [-5.572, 5.331, 14.624], [1.821, 3.57, 14.659], [-0.1, 3.938, 16.841], [-3.808, 4.87, 16.818], [3.685, 3.06, 16.834], [-1.426, 6.254, 16.838], [1.29, 1.674, 16.832], [-2.477, 2.575, 16.825], [-1.929, 4.411, 18.97], [-5.65, 5.336, 18.977], [1.787, 3.498, 18.98], [0.459, 5.796, 18.976], [-3.257, 6.72, 18.985], [-0.6, 2.111, 18.991], [-2.455, 2.567, 21.132], [-1.392, 6.273, 21.114], [1.26, 1.659, 21.142], [-3.778, 4.886, 21.12], [3.644, 3.035, 21.132], [-0.056, 3.964, 21.14], [0.464, 5.796, 23.267], [-3.299, 6.713, 23.301], [-0.61, 2.114, 23.299], [-1.921, 4.42, 23.258], [-5.676, 5.317, 23.3], [1.769, 3.504, 23.365]]}}], "notes_on_the_results": {"notes": ["the search could add or remove atoms at the chemical potentials given, as if from a reservoir, and the interface energy includes what that gained; had the two crystals been their only source, with pure elements left over, the same cells would give 0.93 J/m², or less if those elements reacted in turn"]}, "run_times": ["structure search with the learned potential PET-MAD (131 atoms): 607 s on 16 vCPUs (AMD EPYC).", "r²SCAN relaxation in our DFT code (131 atoms): 312 s on 16 vCPUs (AMD EPYC).", "r²SCAN single point in our DFT code (131 atoms): 1,659 s on 16 vCPUs (Intel Xeon)."]}